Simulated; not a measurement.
{"subject": "Diffusion of one Ag adatom on θ-TaN(0001), with a full layer of NH in the places of the next N", "series": ["Adatoms on θ-TaN(0001), with a full layer of NH in the places of the next N, in which the adatom changes"], "substrate": "The cell has Ta₄₈H₁₂N₄₈ and one adatom, in 10.15 × 10.15 Å at 120°, and is 26.4 Å high. The slab was cut from the bulk crystal, with 7 atomic layers, and Ta outermost on both sides before its top was covered. The lowest 3 are held at the bulk's places. Its lattice constants are r²SCAN+rVV10's. θ-TaN has the structure of WC, and isn't the usual hexagonal phase, ε. Barrier films are mostly cubic or amorphous. The full, ordered layer is an idealised ending. The clean slab was relaxed in each semilocal method, also from one random shake, which found nothing lower by over 0.02 eV.", "method": {"rev-vdW-DF2": "Plane-wave PAW in the DFT code, with a cutoff of 510 eV (the middle of a smooth one), 3 × 3 k-points centred on Γ, Gaussian smearing of 0.15 eV extrapolated to zero, and a dipole correction. Sites and saddles were run without spin, unless a test of each found a lower magnetic state. Each site and saddle is converged to 0.03 eV/Å on DFT's own forces, and each saddle's DFT curvature along its path is negative or nearly zero, unless a doubt says otherwise. Forces had an SCF tolerance of 1e-6 eV an atom, which is looser than the default. Each energy had the default, and the program's search for lower electronic states. In a magnetic slab that search keeps the order of the slab's moments.", "r²SCAN+rVV10": "Converged in the same way in the same cell, with a cutoff of 510 eV. rev-vdW-DF2's points didn't give its barriers, so it had a search of its own, from those paths.", "RPBE": "Converged in the same way in the same cell, with a cutoff of 510 eV. rev-vdW-DF2's points didn't give its barriers, so it had a search of its own, from those paths.", "search": "The learned potential PET-MAD-S v1.6.0, corrected to this case's 45 rev-vdW-DF2 points, proposed the structures. From 6 unlike places it found 3 sites and traced 3 paths between sites. Exchange with the surface's atoms isn't covered. Every energy here is DFT's, but which sites a saddle joins, and the stability of each point in other directions, rest on that corrected potential. Two uncorrected potentials also relaxed starts on and between the surface's caps. DFT tried 3 proposals of theirs, which gave no site under the lowest until then.", "left_out": "The energies have no zero-point or thermal part, and no spin–orbit coupling. The cell is neutral, and the surface has no defects but those named."}, "known_errors": ["Against 87 measured barriers on flat faces, mostly of metals, r²SCAN+rVV10's median error is 26% (0.08 eV), more often too high than too low, which misses our mark of 20%. Between cases that share an adatom or a substrate and differ by over 0.1 eV, it has the right order in 169 of 186 pairs, with a mean error of 47% of the mean difference. The measurements have errors too, and those of different laboratories sometimes differ severalfold. Only 9 of them aren't on metals (Ge(001), Si(001), TiO2(110), graphene), and there the median error is 31% (0.09 eV), or 26% in PBEsol.", "Against 26 measured adsorption energies of metal atoms, nearly all on metals, r²SCAN+rVV10's median error is 26% (0.53 eV; always guessing the measured median gives 15%), and it binds too strongly in 21. That misses our mark of 10%.", "A harder search from other starts, begun on another potential, was made for 19 random cases of this sort (4 slower ones, on the less symmetric faces above all, had not ended, and may do worse). It changed 1 of 18 barriers by over 0.03 eV (+0.12 eV), and 3 more had a value in only one of the searches. Rearranged structures are only met by chance, and it met one over 0.1 eV below the usual search's lowest in 4 of those cases. In one its lowest site was 0.1 eV (3%) lower.", "Thicker or wider slabs of this sort weren't tried with an adatom."], "meanings": "An adsorption energy is from the clean slab and the free atom, and is negative where the atom binds. A barrier for hopping is the highest saddle on the lowest route that was found from the adatom's lowest site to a copy of it, less that site's energy. A structure counts as rearranged, and not as a site, if an atom of the slab has left its place, or if the adatom lies over 2 Å below where it would touch the slab from above (by covalent radii). Hydrogen isn't counted in that height, and at a site the hydrogens may have turned, and one may have left its atom, by up to 4.2 Å.", "doubts": ["Some of these results are doubtful; see the notes after them."], "energies_eV": {"barrier for hopping, in the easiest direction": {"rev-vdW-DF2": 0.017, "r²SCAN+rVV10": 0.083, "RPBE": 0.001}, "adsorption energy at the search's lowest site": {"rev-vdW-DF2": -0.529, "r²SCAN+rVV10": -0.624, "RPBE": -0.173}, "adsorption energy in a structure with a surface bond to H opened": {"rev-vdW-DF2": -0.649, "r²SCAN+rVV10": -0.823, "RPBE": -0.085}}, "agreement_between_methods": ["The barrier for hopping spans 0.082 eV among these 3 methods, or 244% of their mean size.", "The adsorption energy spans 0.451 eV among these 3 methods, or 102% of their mean size.", "The adsorption energy in a structure with a surface bond to H opened spans 0.738 eV among these 3 methods, or 142% of their mean size.", "They agree on the sign of each energy that more than one of them gives."], "rates_per_second": {"about": "At 25, 100, 250 and 400 °C, for crossing one copy of that saddle from the site that its barrier counts from, by transition-state theory with no tunnelling or recrossing. The prefactors haven't been checked against measurements, and an error of 0.1 eV in a barrier changes a rate 49-fold at 25 °C and 5.6-fold at 400 °C.", "hopping, in the easiest direction": {"prefactor": "6.2e12, 7.8e12, 1.1e13, 1.4e13 (assumed to be kT/h, so these rates may be tenfold off or more)", "note": "The barrier is under 3 kT from 25 °C in rev-vdW-DF2 and RPBE, and from 100 °C in r²SCAN+rVV10. The motion is then no longer by separate hops, and the rate is only a scale.", "rev-vdW-DF2": "3.2e12, 4.6e12, 7.5e12, 1.0e13", "r²SCAN+rVV10": "2.5e11, 5.9e11, 1.7e12, 3.4e12", "RPBE": "6.0e12, 7.5e12, 1.1e13, 1.4e13", "fastest_over_slowest": "24, 13, 6.2, 4.1"}}, "routes_in_rev-vdW-DF2": {"barrier for hopping, in the easiest direction": "Routes of this height span the whole plane. On the corrected potential one of them has 1 move, of 2.9 Å, and advances by (0.0, -2.9) Å."}, "sites_and_saddles_in_rev-vdW-DF2": {"lowest site": {"nearest_neighbours_A": "1 H at 2.39, 1 H at 2.40, 1 H at 2.64, 1 N at 3.31, 1 N at 3.32, 1 N at 3.50, 1 H at 3.59, 1 H at 3.96, 1 H at 3.97", "height_over_the_clean_slab's_outermost_atom_A": 1.88, "most_displaced_atom_of_the_slab": "H, by 0.10 Å", "adatom's_Bader_charge_e": -0.19, "adatom's_Hirshfeld_moment_muB": 0.0, "change_in_the_work_function_eV": 1.05, "atoms_around_the_adatom_A": "Ag 0.00 0.00 0.00; H -0.55 1.37 -1.88; H -0.55 -1.39 -1.88; H 1.86 -0.01 -1.88; N -0.58 1.45 -2.92; N -0.58 -1.46 -2.92; N 1.95 -0.01 -2.91; H -3.06 -0.01 -1.89; H 1.94 2.89 -1.89; H 1.94 -2.90 -1.89"}, "saddle of the hop": {"energy_over_the_lowest_site_eV": 0.017, "nearest_neighbours_A": "1 H at 2.39, 1 H at 2.40, 1 H at 2.76, 2 N at 3.33, 1 H at 3.50, 1 N at 3.61", "height_over_the_clean_slab's_outermost_atom_A": 1.93, "most_displaced_atom_of_the_slab": "H, by 0.11 Å", "adatom's_Bader_charge_e": -0.2, "adatom's_Hirshfeld_moment_muB": 0.0, "change_in_the_work_function_eV": 1.08, "adatom's_rough_share_of_the_motion_along_the_path": 0.99, "atoms_around_the_adatom_A": "Ag 0.00 0.00 0.00; H -1.39 -0.33 -1.92; H 0.98 1.04 -1.92; H 0.99 -1.71 -1.93; N -1.48 -0.34 -2.96; N 1.04 1.11 -2.96; H -1.46 2.53 -1.93; N 1.04 -1.80 -2.95; H -1.47 -3.23 -1.93; H 3.55 -0.34 -1.93; N -1.48 2.58 -2.95"}, "other site 1": {"energy_over_the_lowest_site_eV": 0.058, "nearest_neighbours_A": "1 H at 2.13", "height_over_the_clean_slab's_outermost_atom_A": 2.14, "most_displaced_atom_of_the_slab": "H, by 0.07 Å", "adatom's_Bader_charge_e": -0.21, "adatom's_Hirshfeld_moment_muB": 0.0, "change_in_the_work_function_eV": 1.09, "atoms_around_the_adatom_A": "Ag 0.00 0.00 0.00; H 0.02 -0.02 -2.13; N 0.02 -0.02 -3.19; H -2.46 1.42 -2.14; H 0.01 2.84 -2.14; H -2.46 -1.46 -2.14; H 2.51 1.41 -2.14; H 0.01 -2.89 -2.14; H 2.51 -1.45 -2.14"}, "structure with a surface bond to H opened": {"found": "Apart from the search, by a relaxation that began with the atom inside such a bond. Here one N–H bond has gone from 1.02 to 3.73 Å, with that H 1.63 Å from the adatom. Any other method relaxed this structure.", "nearest_neighbours_A": "1 H at 1.63, 1 N at 2.10", "height_over_the_clean_slab's_outermost_atom_A": 1.0, "most_displaced_atom_of_the_slab": "H, by 2.63 Å, with its neighbours 1 Ag at 1.63 Å", "adatom's_Hirshfeld_moment_muB": 0.0, "atoms_around_the_adatom_A": "Ag 0.00 0.00 0.00; H 0.02 -0.01 1.63; N -0.03 0.01 -2.10; H 2.51 -1.46 -1.00; H 2.51 1.47 -1.00; H -0.03 -2.92 -1.00; H -0.03 2.93 -1.00; H -2.56 -1.46 -1.00; H -2.56 1.47 -1.00; N 2.53 -1.48 -2.03; N 2.53 1.49 -2.03; N -0.02 -2.95 -2.03; N -0.02 2.96 -2.03; N -2.59 -1.47 -2.03; N -2.59 1.48 -2.03; Ta 1.66 0.00 -3.25; Ta -0.86 -1.45 -3.25; Ta -0.86 1.46 -3.25"}}, "in_the_other_searches": {"r²SCAN+rVV10": {"lowest site": {"nearest_neighbours_A": "3 H at 2.29, 3 N at 2.55, 1 Ta at 3.05", "size_of_the_adatom's_moment_muB": 0.41}, "saddle of the easiest hop": {"nearest_neighbours_A": "2 H at 2.25, 1 N at 2.41, 1 N at 2.42, 1 H at 2.49, 1 N at 2.92, 1 H at 3.08, 1 Ta at 3.32, 1 N at 3.45, 1 Ta at 3.69, 1 Ta at 3.70", "size_of_the_adatom's_moment_muB": 0.4}}, "RPBE": {"lowest site": {"nearest_neighbours_A": "1 H at 2.76, 1 H at 3.34, 1 H at 3.35, 1 N at 3.75", "size_of_the_adatom's_moment_muB": 0.58}, "saddle of the easiest hop": {"nearest_neighbours_A": "1 H at 2.60, 1 N at 3.63, 1 H at 3.67, 2 H at 3.79", "size_of_the_adatom's_moment_muB": 0.57}}}, "clean_surface": {"work_function_eV": {"rev-vdW-DF2": 3.18, "r²SCAN+rVV10": 2.89, "RPBE": 2.87}, "top_layer's_d_band_centre_from_the_Fermi_level_eV": {"rev-vdW-DF2": {"Ta": 2.07}}, "largest_Hirshfeld_moment_of_an_atom_muB": {"rev-vdW-DF2": 0.0, "r²SCAN+rVV10": 0.32, "RPBE": 0.0}}, "free_atom": {"moment_muB": {"rev-vdW-DF2": 1.0, "r²SCAN+rVV10": 1.0, "RPBE": 1.0}}, "notes_on_the_results": {"doubts": ["The search's lowest site opens no bond of the surface's caps. A separate start, with the atom inside one of the surface's bonds to H, ended with one N–H bond open, 0.12 eV lower in rev-vdW-DF2. So any barriers are those of a metastable adatom (though in RPBE the search's site stays the lower), and the barrier to that reaction wasn't calculated.", "The search in RPBE ended with a site or path that DFT hadn't converged and that might change a barrier.", "For the lowest site, saddle of the hop and clean slab, the program warned in r²SCAN+rVV10 that a lower magnetic order may exist.", "For the saddle of the hop, the program warned in r²SCAN+rVV10 that it couldn't confirm the electronic state as the lowest.", "The clean slab is magnetic in r²SCAN+rVV10 (up to 0.32 μB on an atom), but not in rev-vdW-DF2 and RPBE. That magnetism may be an error of the functional, which its values then carry."]}, "run_times": ["r²SCAN+rVV10 relaxation of a clean slab (108 atoms): 7,607 s on 16 vCPUs (AMD EPYC).", "rev-vdW-DF2 relaxation of a clean slab, 2 runs (108 atoms): 105 to 492 s each on 16 vCPUs (AMD EPYC).", "search for sites and paths on the learned potential PET-MAD-S v1.6.0 (109 atoms): 111 s on 8 vCPUs (AMD EPYC).", "rev-vdW-DF2 single points that steer the search in the DFT code, 6 runs (109 atoms): 115 to 472 s each on 16 vCPUs (AMD EPYC, Intel Xeon, Intel Xeon 6975P-C, Intel Xeon Platinum 8259CL).", "search for sites and paths on the learned potential PET-MAD-S v1.6.0, corrected to the DFT points so far, 14 runs (109 atoms): 182 to 921 s each on 8 vCPUs (AMD EPYC, Intel Xeon).", "rev-vdW-DF2 points that settle a minimum, and its search for lower states, in the DFT code, 5 runs (109 atoms): 861 to 1,146 s each on 16 vCPUs (AMD EPYC, Intel Xeon, Intel Xeon 6975P-C).", "rev-vdW-DF2 points that settle a saddle, and its search for lower states, in the DFT code, 4 runs (109 atoms): 339 to 4,712 s each on 16 vCPUs (AMD EPYC, AMD EPYC 9755).", "search for sites between the caps, on the learned potential PET-MAD-S v1.6.0 (109 atoms): 51 s on 16 vCPUs (AMD EPYC).", "search for sites between the caps, on the learned potential PET-OMat-S v1.0.0 (109 atoms): 40 s on 16 vCPUs (Intel Xeon).", "rev-vdW-DF2 single point of a clean slab, with the search for lower states, in the DFT code (108 atoms): 520 s on 16 vCPUs (AMD EPYC).", "rev-vdW-DF2 states of a free atom in the DFT code (1 atoms): 23 s on 8 vCPUs (AMD EPYC).", "rev-vdW-DF2 points that settle a minimum, and its search for lower states, in the DFT code (109 atoms): 56 s on one H100.", "r²SCAN+rVV10 points that settle a minimum, and its search for lower states, in the DFT code (109 atoms): 165 s on one H100.", "RPBE relaxation of a clean slab, 2 runs (108 atoms): 105 to 1,161 s each on 16 vCPUs (AMD EPYC).", "RPBE points that settle a minimum, and its search for lower states, in the DFT code (109 atoms): 49 s on one H100.", "rev-vdW-DF2 single points for the adatom's vibrations in the DFT code, 2 runs (109 atoms): 608 to 1,268 s each on 16 vCPUs (AMD EPYC 9755, Intel Xeon).", "r²SCAN+rVV10 single point of a clean slab, with the search for lower states, in the DFT code (108 atoms): 3,255 s on 16 vCPUs (AMD EPYC).", "r²SCAN+rVV10 states of a free atom in the DFT code (1 atoms): 31 s on 8 vCPUs (AMD EPYC).", "r²SCAN+rVV10 points that settle a minimum, and its search for lower states, in the DFT code, 2 runs (109 atoms): 9,724 to 14,918 s each on 32 vCPUs (Intel Xeon).", "r²SCAN+rVV10 points that settle a saddle, and its search for lower states, in the DFT code (109 atoms): 7,713 s on 32 vCPUs (Intel Xeon).", "r²SCAN+rVV10 single points that steer the search in the DFT code, 7 runs (109 atoms): 727 to 3,067 s each on 16 vCPUs (AMD EPYC, Intel Xeon, Intel Xeon 6975P-C).", "r²SCAN+rVV10 points that settle a minimum, and its search for lower states, in the DFT code, 3 runs (109 atoms): 3,860 to 6,138 s each on 16 vCPUs (AMD EPYC, Intel Xeon).", "r²SCAN+rVV10 points that settle a saddle, and its search for lower states, in the DFT code, 2 runs (109 atoms): 2,991 to 10,599 s each on 16 vCPUs (AMD EPYC, Intel Xeon).", "RPBE single point of a clean slab, with the search for lower states, in the DFT code (108 atoms): 1,010 s on 16 vCPUs (AMD EPYC).", "RPBE states of a free atom in the DFT code (1 atoms): 11 s on 8 vCPUs (AMD EPYC).", "RPBE points that settle a minimum, and its search for lower states, in the DFT code, 3 runs (109 atoms): 2,765 to 3,662 s each on 16 vCPUs (Intel Xeon, Intel Xeon 6975P-C).", "RPBE points that settle a saddle, and its search for lower states, in the DFT code, 5 runs (109 atoms): 1,945 to 5,198 s each on 16 vCPUs (AMD EPYC, Intel Xeon).", "RPBE single points that steer the search in the DFT code (109 atoms): 637 s on 16 vCPUs (Intel Xeon)."]}